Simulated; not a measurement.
{"formula": "Ag4ZnAl3", "space_group": "I4/mmm", "property": "optical response and colour of a metal", "method": {"name": "r²SCAN", "program": "dft", "known_error": "In our tests on 21 metals, its reflectance near 633 nm missed the measured one by 4 percentage points in the median, but by 19 to 28 in copper, TiN and AuAl₂, and in an earlier test by 38 in VN."}, "notes": ["The spectrum is that of independent particles, without local fields or spin–orbit coupling. The free electrons' damping isn't calculated, but taken as 0.1 eV. The transitions between bands are smeared by 0.1 eV, and their lifetimes, which would smooth peaks and dips, are left out.", "A reflectance is a flat surface's at normal incidence, and the colour is that of its mirror reflection in daylight. They and ε are means over polarisations. The film is free-standing and has that mean ε, and the sunlight is AM1.5G. The sphere is far smaller than the wavelength, and a value for a range is a mean over photon energy.", "r²SCAN puts the filled d bands of Ag too high, so any transitions from them begin too low, in a true metal by some tenths of an eV.", "The lowest plasmon is taken as the first energy at which ε₁ rises through zero with an ε₂ under 2, or under 5 if that zero is sharp. The strongest peak of energy loss can lie far higher. Over 8 eV ε₁ often grazes zero, so the plasmon can be many eV wide, and another zero could have counted. Its energy hasn't been tested against measurement."], "values": {"unscreened_plasma_energy_of_free_electrons_eV": 7.81, "polarisation_of_plasmon_and_onset": "none, as they are those of the mean ε", "lowest_plasmon_eV": 11.45, "interband_onset_eV": null, "reflectance_percent": {"450 nm": 71, "550 nm": 75, "633 nm": 79, "650 nm": 80}, "permittivity_at_633_nm": {"ε1": -22, "ε2": 17}, "interband_ε2": {"0.5 eV": 20, "0.75 eV": 44, "1 eV": 55, "1.25 eV": 41, "1.5 eV": 30, "2 eV": 15, "3 eV": 8.4, "5 eV": 3.1}, "plasmonic_quality_−ε1/ε2_at_633_nm": 1.3, "colour_CIELAB": {"L*": 90, "a*": 1, "b*": 3, "C*": 4}, "sunlight_absorbed_by_an_opaque_piece_percent": 21, "daylight_through_a_10_nm_film_percent": 23, "width_of_hyperbolic_range_eV": 0.0, "absorption_of_a_small_sphere_in_water_um2_per_um3": {"400 to 700 nm": 13, "700 to 1350 nm": 2.2}, "mean_interband_ε2_from_800_to_2500_nm": 40}, "structure": {"cell": {"a": 4.05, "c": 15.737}, "sites": [["Ag", "8g", 0, 0.5, 0.1248], ["Zn", "2a", 0, 0, 0], ["Al", "2b", 0, 0, 0.5], ["Al", "4e", 0, 0, 0.2497]], "relaxed_in": "r²SCAN", "starting_structure": "a calculated one from the Alexandria database"}, "ground_state": {"method": "r²SCAN", "program": "dft", "energy_above_hull_meV_per_atom": 57, "magnetic_order": "none"}, "notes_on_the_results": {"notes": ["With the transitions between bands, the lowest plasmon lies at 11.45 eV, where the mean ε₁ rises through zero and ε₂, with the free electrons' part, is 1.6.", "Up to 8 eV, the mean ε₂ of the transitions between bands has a local peak of 56 at 1.0 eV. It is already over 1 at 0.3 eV, the lowest energy that is looked at, so no onset is given. A clear window, in which it stays under 1 just above the plasmon, is looked for only where the plasmon lies under 5 eV.", "At 633 nm, depending on the polarisation, it reflects 78% across c and 81% along c, a contrast of 3 points.", "The absorption of a small sphere of it in water has no strong, clear peak between 0.5 and 5 eV, but rises to 170 μm² per μm³ by 5 eV. The sphere's plasmon needs ε₁ near −3.5 and a small ε₂.", "The remaining notes are on the crystal's structure and ground state.", "The crystal's relaxation began in space group C2/m with 8 atoms in the primitive cell, and ended within 0.03 Å of the higher symmetry of space group I4/mmm."]}, "run_times": {"this_property": ["r²SCAN single point with independent-particle optics (8 atoms, 484 k-points, 91 bands, k·p interpolation between the k-points): 2.1 min on 4 vCPUs (AMD EPYC)."]}}